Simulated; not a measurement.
{"series": "Rh(CH2CHCH2)(CO)2* → Rh(CO)2* + CH2CHCH2* on MnP-type RhSi(011)", "what_changes": "the layer that covers the face", "about": "These values are gathered from the members' own records, and the series may have further members that aren't given here. A pair of members is compared in the methods that have both. The methods disagree on it if two put it in opposite orders, each by more than any stated margin, and it's otherwise too close to tell if one is within that margin. Signs are counted likewise. A percentage is null where the mean size is within the margin. Agreement between methods doesn't show that they're right.", "quantities": [{"quantity": "the top above the free molecule, in eV", "methods_and_checks": ["Plane-wave PAW DFT. rev-vdW-DF2 made the structures and vibrations, from starts that learned potentials proposed, and r²SCAN+rVV10, optB88-vdW and RPBE are single points on those structures. optB88-vdW is close kin to rev-vdW-DF2, so their agreement shows little. RPBE has no dispersion, so it binds large fragments too weakly, to the slab and to each other. A star marks what is adsorbed. Energies are electronic, with no zero-point energy unless they say so. PET-MAD ran with D3 dispersion. A covered cell keeps its whole layer, and no barrier to getting through that is counted. Against 15 barriers of small molecules on Ru, Rh, Ir and NiAl, derived from measurements (three are those of functionals that match molecular beams, one of them RPBE), the mean absolute error was 0.41 eV (46% of the mean size) in rev-vdW-DF2, 0.50 (55%) in r²SCAN+rVV10, 0.35 (39%) in optB88-vdW and 0.16 (18%) in RPBE. On average rev-vdW-DF2 put the 7 from the gas 0.56 eV (77%) too low, the 5 splittings on the surface 0.29 eV (31%) too low and the 3 recombinations 0.28 eV (22%) too high. In rev-vdW-DF2, 29 differences between them of over 0.2 eV (0.87 on average) were 58% off, and 86% had the right sign. So rev-vdW-DF2 missed our pass mark (0.2 eV and 25%, with differences under 50% off and 85% right in sign). RPBE met it. Trends between faces are barely tested. No measured case had a halogen, a precursor or a large ligand, or was on Mo or a silicide. That check is of clean faces. Among spectators only two values were checked, water's binding among O on Ru and CO's barrier to burning among O on Rh (with 0.44 of a layer, against the measured 0.5), and the mean absolute error was 0.18 eV (20% of the mean size) in rev-vdW-DF2, 0.33 (37%) in r²SCAN+rVV10, 0.18 (21%) in optB88-vdW and 0.27 (30%) in RPBE. These are too few for a pass."], "members": [{"member": "none", "rev-vdW-DF2": -2.68, "r²SCAN+rVV10": -2.99, "optB88-vdW": -2.68, "RPBE": -1.18}, {"member": "CH2CHCH2*, 6 in the cell, or 3.8 a nm²", "note": "Its own record lists doubts. ", "rev-vdW-DF2": -1.26, "r²SCAN+rVV10": -1.61, "optB88-vdW": -1.32, "RPBE": 1.13}, {"member": "N(CH3)2*, 6 in the cell, or 3.8 a nm²", "note": "The saddle's mode hardly changes the reacting Rh–C distance, so it's mainly another motion, such as a turn, a slide or an approach to the slab.", "rev-vdW-DF2": -1.42, "r²SCAN+rVV10": -1.81, "optB88-vdW": -1.56, "RPBE": 1.3}, {"member": "CH3*, 12 in the cell, or 7.6 a nm²", "note": "Its own record lists doubts. ", "rev-vdW-DF2": -0.45, "r²SCAN+rVV10": -0.75, "optB88-vdW": -0.29, "RPBE": 2.63}, {"member": "Cl*, 12 in the cell, or 7.6 a nm²", "note": "Its own record lists doubts. ", "rev-vdW-DF2": -0.58, "r²SCAN+rVV10": -0.76, "optB88-vdW": -0.47, "RPBE": 2.42}, {"member": "I*, 12 in the cell, or 7.6 a nm²", "note": "On the lowest proposed path DFT couldn't converge this step's saddle, so the barrier is only an estimate, which may be too high or too low. Its own record lists doubts. ", "rev-vdW-DF2": 1.73, "r²SCAN+rVV10": 2.03, "optB88-vdW": 1.85, "RPBE": 4.45}, {"member": "H*, 20 in the cell, or 12.6 a nm²", "note": "On the lowest proposed path DFT couldn't converge this step's saddle, so the barrier is only an estimate, which may be too high or too low. Its own record lists doubts. ", "rev-vdW-DF2": -1.17, "r²SCAN+rVV10": -1.24, "optB88-vdW": -1.09, "RPBE": 0.72}, {"member": "Si*, 20 in the cell, or 12.6 a nm²", "note": "Its own record lists doubts.", "rev-vdW-DF2": -1.63, "r²SCAN+rVV10": -1.82, "optB88-vdW": -1.76, "RPBE": -0.58}, {"member": "Rh*, 32 in the cell, or 20.2 a nm²", "note": "Its own record lists doubts.", "rev-vdW-DF2": -4.37, "r²SCAN+rVV10": -5.01, "optB88-vdW": -4.31, "RPBE": -2.59}], "agreement": {"margin": 0.05, "all methods but RPBE": {"on_each_member's_sign": {"agree": 9, "disagree": 0}, "on_each_pair's_order": {"agree": 34, "disagree": 0, "too_close_to_tell": 2}}, "all methods": {"on_each_member's_sign": {"agree": 4, "disagree": 5}, "on_each_pair's_order": {"agree": 31, "disagree": 3, "too_close_to_tell": 2}}, "r²SCAN+rVV10 against rev-vdW-DF2": {"on_each_member's_sign": {"agree": 9, "disagree": 0}, "on_each_pair's_order": {"agree": 34, "disagree": 0, "too_close_to_tell": 2}, "mean_difference": -0.237, "mean_absolute_difference_as_percent_of_the_mean_size": 17.9, "mean_absolute_difference_in_changes_between_members_as_percent_of_their_mean_size": 15.5}, "optB88-vdW against rev-vdW-DF2": {"on_each_member's_sign": {"agree": 9, "disagree": 0}, "on_each_pair's_order": {"agree": 36, "disagree": 0}, "mean_difference": 0.0222, "mean_absolute_difference_as_percent_of_the_mean_size": 5.6, "mean_absolute_difference_in_changes_between_members_as_percent_of_their_mean_size": 7.1}, "RPBE against rev-vdW-DF2": {"on_each_member's_sign": {"agree": 4, "disagree": 5}, "on_each_pair's_order": {"agree": 33, "disagree": 3}, "mean_difference": 2.24, "mean_absolute_difference_as_percent_of_the_mean_size": 131.7, "mean_absolute_difference_in_changes_between_members_as_percent_of_their_mean_size": 45.8}}}]}